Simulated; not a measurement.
{"film": "amorphous In–Ga–Zn oxide (In:Ga:Zn = 2:1:1)", "defect": "one added H", "method": "Plane-wave PAW DFT in VASP 6.6.1, with the potentials In_d, Ga_d_GW, Zn, O and H, at 450 eV, in a periodic amorphous cell of about 72 metal atoms, made self-consistent at the one k-point (¼, ¼, ¼). Each run begins with a rough one in PBEsol, which in a charged cell gives a BRMIX warning, as it starts from neutral atoms. Every run is a single point at a structure that r²SCAN relaxed in our DFT code, in a cell that a learned potential had quenched. A defect's structure is a minimum from a search about one site. It needn't be the lowest there, nor its charge the stable one. The cell has one defect for about 100 O, and a uniform background cancels any charge. Its O are matched to the perfect film's by the least movement, which also names any vacant site, and a distance from the defect is from the nearest of that site and its H. r²SCAN and LAK are meta-GGAs, and HSE06 is a screened hybrid. A quadrupole coupling, as NMR sees it, is C_Q = eQV_zz/h, where V_zz is the largest principal value in size of the electric field gradient at the nucleus, with the atoms at rest and no spin. η is that tensor's asymmetry, from 0 to 1, and near 1 the sign of C_Q means little. Q is 2.85783 for ²H, −25.58 for ¹⁷O, 772 for ¹¹⁵In, 107 for ⁷¹Ga and 122 for ⁶⁷Zn, in mb (Pyykkö, Mol. Phys. 116, 1328, 2018), the last good to 8%. The cores are frozen, so their polarisation is left out. The atoms described are any H, any hydroxyl's O, the nearest metal to any H on metal and, where electrons are trapped, the nearby metal or pair of metals whose spheres gain most s electrons in r²SCAN. Beside an H, those must also match the metals that hold the electrons in our DFT code. If that leaves no O or no metal, the most changed one is added, which is that within 4 Å whose 1s level the defect moves most, up or down. In, Ga and Zn count as bonded to O within 2.65, 2.35 and 2.5 Å, and to H within 2.45, 2.2 and 2.25, and H to O within 1.3.", "film's_making": "The film is modelled by 8 cubic, periodic and stoichiometric cells of 171 atoms, with no surface and no hydrogen of their own. A learned potential cooled each from a melt, at 10 K/ps from 1,900 to 700 K, at no pressure. r²SCAN relaxed the cells to zero pressure, though a cube keeps a shear stress of about 1 GPa, and aged them: it put a vacancy (neutral, and +2) or a proton at each O, or a hydride beside each metal atom, relaxed, undid that and relaxed again, and kept any form that was over 0.04 eV lower with no O–O or metal–metal bond. A wider search can still find lower ones. A sputtered or ALD film isn't made so, and its structure may differ.", "known_errors": "Against PySCF's r²SCAN with all electrons in 11 small molecules, the gradients at In, Ga and Zn were on average 10 to 12% too small with the usual potentials, and 2 to 4% with semicore ones, which free the next s and p shells. With either they were about 4% too small at O, and 3% too large at H. In four cells of amorphous InGaZnO₄, semicore potentials raised In's by 10%, Ga's by 9% and Zn's by 4%. No value here is corrected for that. In five defects' cells with the usual potentials, a cutoff of 600 eV or four k-points moved an element's in r²SCAN by under 1% on average. No larger cell was tried, and no second code has repeated a film.", "lab_check": "Against seven measured couplings of Zn, Ga and O in crystalline oxides and hydroxides, r²SCAN's median miss was 20%, which misses our bar of 15%, LAK's 20% and HSE06's 18%. r²SCAN's were 20 to 26% too small at three Ga, 43% at the one Zn, and up to 17% too large at three O. With semicore potentials, which we tried afterwards, its median miss was 18%. We found none at In or H, or in a film.", "series": "Quadrupole couplings: added H atoms in amorphous In–Ga–Zn oxide (In:Ga:Zn = 2:1:1)", "cell": {"name": "cell 4, site 132", "atoms_with_no_defect": "In36 Ga18 Zn18 O99", "side_Å": 13.0, "film's_density_g/cm³": 6.1}, "charge": "−1", "hydrogen_is": "H on metal", "atoms_within_4_Å_of_the_defect_or_described_below,_by_their_numbers_in_this_cell,_xyz_in_Å": "H 171: 0.00 0.00 0.00; Zn 59: 0.33 0.07 -1.65; In 25: 1.30 0.83 1.14; O 103: -0.72 1.75 -1.60; O 78: -0.11 -0.54 2.43; In 19: -1.71 1.96 0.17; O 135: 2.17 -0.99 -1.06; Zn 57: -1.44 -1.63 1.54; O 122: -0.22 2.20 1.68; O 166: -0.45 -1.56 -2.33; O 125: -2.37 0.56 1.55; O 132: -0.77 -2.80 0.02; In 10: 0.96 -2.66 -1.09; O 95: 2.40 1.89 -0.49; Zn 67: -2.15 -1.85 -1.25; O 170: 2.64 -0.67 1.78; O 113: 1.40 0.96 -3.03; Zn 64: 1.05 2.67 -1.99; O 120: -3.17 -1.68 0.45; In 16: -1.32 0.92 3.37; Zn 66: 1.46 -1.37 3.23", "about_this_form": ["This form came from a search for H on metal, which usually isn't the lowest at this charge: in r²SCAN a hydroxyl beside a metal–metal bond is often lower."], "nuclei": [{"nucleus": "²H of atom 171", "is": "an H on metal", "neighbours_(and_how_many_O_each_metal_has)": "Zn at 1.69 Å (4 O), In at 1.91 Å (5 O); nearest O at 2.48 and 2.49 Å", "C_Q_MHz": {"r²SCAN": 0.043, "LAK": 0.044, "HSE06": 0.044}, "η": {"r²SCAN": 0.5, "LAK": 0.5, "HSE06": 0.52}}, {"nucleus": "¹⁷O of atom 135", "is": "the most changed O within 4 Å", "neighbours_(and_how_many_O_each_metal_has)": "In at 2.05 Å (5 O), In at 2.15 Å (5 O), Zn at 2.20 Å (4 O), In at 2.23 Å (6 O)", "from_the_defect_Å": 2.61, "in_the_perfect_film": "Zn at 2.00 Å (4 O), In at 2.07 Å (5 O), In at 2.19 Å (6 O), In at 2.44 Å (6 O)", "moved_from_there_Å": 0.73, "in_the_perfect_film_in_r²SCAN": {"C_Q_MHz": -2.55, "η": 0.46}, "C_Q_MHz": {"r²SCAN": 3.34, "LAK": 3.04, "HSE06": 3.63}, "η": {"r²SCAN": 0.71, "LAK": 0.73, "HSE06": 0.7}}, {"nucleus": "⁶⁷Zn of atom 59", "is": "the nearest metal to an H on metal", "neighbours": "O at 1.92, 1.96, 1.99 and 2.20 Å; H at 1.69 Å; nearest metal Zn at 2.73 Å", "from_the_defect_Å": 1.69, "in_the_perfect_film": "O at 1.86, 1.89, 1.94 and 2.00 Å; nearest metal Zn at 2.78 Å", "moved_from_there_Å": 0.41, "in_the_perfect_film_in_r²SCAN": {"C_Q_MHz": -23.8, "η": 0.89}, "C_Q_MHz": {"r²SCAN": 17.1, "LAK": 17.5, "HSE06": 17.6}, "η": {"r²SCAN": 0.2, "LAK": 0.2, "HSE06": 0.2}}], "other_atoms_within_4_Å": {"columns": "the atom (and its neighbours), its distance from the defect in Å, C_Q in MHz in the perfect film in r²SCAN, the same here in r²SCAN, LAK and HSE06, and η here in r²SCAN", "rows": ["In 25 (5 O and 1 H, was 6 O) 1.91 -277 -173 -170 -179 0.23", "O 103 (In2Zn2) 2.48 1.58 2.35 2.17 2.55 0.69", "O 78 (In2Zn2) 2.49 2.37 3.11 3.00 3.19 0.05", "In 19 (5 O, was 6 O) 2.60 223 -257 -257 -272 0.73", "Zn 57 (5 O, was 4 O) 2.67 -19.2 -22.7 -23.2 -23.6 0.25", "O 122 (In3Zn, was In2Zn) 2.78 5.19 3.52 3.31 3.62 0.24", "O 166 (In2Zn2) 2.84 -1.99 -2.54 -2.28 -2.77 0.51", "O 125 (In3Zn, was In3) 2.88 4.25 3.69 3.45 3.93 0.79", "O 132 (InGaZn2) 2.90 3.69 3.88 3.71 4.01 0.15", "In 10 (5 O) 3.03 186 208 205 220 0.36", "O 95 (InGaZn, was In2GaZn) 3.09 -2.14 3.77 3.57 3.95 0.87", "Zn 67 (5 O) 3.10 21.5 23.8 24.3 23.9 0.36", "O 170 (In2GaZn) 3.26 0.44 -0.65 0.69 -0.60 0.91", "O 113 (In2Zn2) 3.48 -2.64 -2.07 -1.84 -2.31 0.47", "Zn 64 (5 O) 3.49 -19.3 -19.8 -20.2 -20.4 0.80", "O 120 (In2Zn2) 3.61 3.03 3.18 3.04 3.30 0.64", "In 16 (6 O, was 5 O) 3.74 -235 -208 -206 -219 0.69", "Zn 66 (4 O) 3.80 16.1 16.5 16.9 17.0 0.89"]}, "run_times": ["r²SCAN ground state, with core levels and field gradients, in VASP, 2 runs (171 to 172 atoms): 772 to 788 s each on 16 vCPUs (AMD EPYC, Intel Xeon).", "LAK ground state, with core levels and field gradients, in VASP (172 atoms): 1,165 s on 16 vCPUs (Intel Xeon).", "HSE06 ground state, with core levels and field gradients, in VASP (172 atoms): 4,391 s on 16 vCPUs (Intel Xeon)."]}